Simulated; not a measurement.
{"formula": "NaFe3V3O12", "space_group": "P1", "property": "a calculation that gave no result", "of": {"calculation": "magnetocrystalline anisotropy", "settings": {"functional": "r2SCAN", "self-consistent": false}}, "method": {"name": "magnetocrystalline anisotropy, for the crystal as relaxed in r²SCAN+U (U = 2.5 eV on Fe and 1 eV on V)", "program": "dft"}, "notes": ["The remaining notes are on the crystal's structure and ground state.", "In our tests on oxides, the gap in r²SCAN with a U missed measured ones by 0.5 eV on average, and was about as often too wide as too narrow.", "r²SCAN+U can choose the wrong magnetic order, or give one to a crystal that really has none."], "caution": "The crystal's structure or ground state is in some doubt; see the notes after the results.", "structure": {"cell": {"a": 6.787, "b": 8.186, "c": 9.853, "alpha": 105.84, "beta": 104.81, "gamma": 101.88}, "sites": [["Na", "1a", -0.0124, -0.0035, -0.0015], ["Na", "1a", 0.4568, 0.9573, 0.9029], ["Fe", "1a", 0.1317, 0.5301, 0.8389], ["Fe", "1a", 0.2375, 0.2064, 0.6532], ["Fe", "1a", 0.4727, 0.2663, 0.4294], ["Fe", "1a", 0.5611, 0.6828, 0.4669], ["Fe", "1a", 0.7846, 0.743, 0.2422], ["Fe", "1a", 0.8919, 0.421, 0.0504], ["V", "1a", 0.1131, 0.7642, 0.5738], ["V", "1a", 0.2806, 0.8103, 0.1868], ["V", "1a", 0.3968, 0.3813, 0.115], ["V", "1a", 0.622, 0.5612, 0.7785], ["V", "1a", 0.7436, 0.1423, 0.7115], ["V", "1a", 0.9211, 0.1941, 0.3201], ["O", "1a", 0.0291, 0.6882, 0.1844], ["O", "1a", 0.0955, 0.6525, 0.6919], ["O", "1a", 0.1695, 0.2409, 0.4613], ["O", "1a", 0.1816, 0.4471, 0.0316], ["O", "1a", 0.2164, 0.9897, 0.685], ["O", "1a", 0.2571, 0.7883, 0.0089], ["O", "1a", 0.2806, 0.71, 0.4872], ["O", "1a", 0.3185, 0.0265, 0.2768], ["O", "1a", 0.3368, 0.1696, 0.0267], ["O", "1a", 0.3884, 0.4436, 0.7965], ["O", "1a", 0.4273, 0.4109, 0.3005], ["O", "1a", 0.5027, 0.7491, 0.2685], ["O", "1a", 0.5227, 0.1979, 0.6128], ["O", "1a", 0.5915, 0.5204, 0.5896], ["O", "1a", 0.6455, 0.4919, 0.1041], ["O", "1a", 0.6659, 0.7727, 0.8659], ["O", "1a", 0.7042, 0.9301, 0.6309], ["O", "1a", 0.7414, 0.2443, 0.4002], ["O", "1a", 0.7582, 0.1739, 0.8957], ["O", "1a", 0.839, 0.971, 0.2165], ["O", "1a", 0.8324, 0.4977, 0.8695], ["O", "1a", 0.8653, 0.7263, 0.4353], ["O", "1a", 0.9477, 0.3033, 0.2003], ["O", "1a", 0.9877, 0.2522, 0.7038]], "relaxed_in": "r²SCAN+U (U = 2.5 eV on Fe and 1 eV on V)", "starting_structure": "a measured one from the Crystallography Open Database"}, "ground_state": {"method": "r²SCAN+U", "program": "dft", "energy_above_hull_meV_per_atom": 13, "magnetic_order": "ferrimagnetic", "kind_of_order_is_decided_in_this_method": false}, "notes_on_the_results": {"notes": ["The anisotropy is not settled, since the spins' response to spin–orbit coupling comes out unstable. An unstable response may be the method's fault, or the calculated collinear order may be no minimum.", "The remaining notes are on the crystal's structure and ground state.", "Started from a learned potential's guess instead, DFT relaxes the crystal into another form, with space group P1 and 12.67 Å³ per atom, which is 9 meV per atom lower, and which the energy above the hull doesn't count."]}, "run_times": {"this_calculation": ["r²SCAN single point with force-theorem magnetic anisotropy, stopped by an error, 3 runs (38 atoms, 36 k-points, spin-polarised): 5.8 to 9.0 min each on 16 vCPUs (AMD EPYC), summing to 22 min."]}}